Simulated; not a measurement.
{"title": "Ligand's decomposition on a metal, on bare Mo(110): first NMe₂ is adsorbed alone; and in this step it breaks at its N–C bond", "sort": "ligand's decomposition on a metal", "process": "Steps of this sort occur in chemical vapour and atomic layer deposition. These molecules and this surface are one of many combinations that were calculated for comparison, and need not be a working process.", "equation": "NMe₂* → NMe* + CH₃*", "notation": "A star marks what is bound to the surface.", "surface": "bare Mo(110), carrying the product of HNMe₂ → NMe₂* + H", "molecules": ["HNMe₂, dimethylamine"], "series": [{"series": "on several surfaces: first NMe₂ is adsorbed alone; and in this step it breaks at its N–C bond", "what_changes": "the surface", "here": "bare Mo(110)"}], "method": {"slab": "The slab was cut from the bulk crystal, with 4 atomic layers. The lowest 2 are held at the bulk's places. The cell has r²SCAN+rVV10's own lattice constants. For this record DFT relaxed all but the 32 held atoms of the slab's 73 (Mo₆₄C₂H₆N), in a periodic cell of 10.89 by 10.89 Å at 109° (1.12 nm²) that is 22.5 Å high.", "dft": "Plane-wave PAW DFT in our DFT code, with a cutoff of 510 eV (around which the plane waves fade out), a 3×3 mesh of k-points centred on Γ, Gaussian smearing of 0.2 eV and a dipole correction. Structures were converged on r²SCAN+rVV10's own forces, to 0.03 eV/Å unless a doubt says otherwise, by our optimiser, in which a learned potential only chooses the next point. Each energy is then a single point with a search for lower electronic states, magnetic ones included. The values in rev-vdW-DF2 and RPBE are such single points on r²SCAN+rVV10's structures, and not those methods' own minima or saddles. RPBE has no dispersion term, so can put a state that dispersion binds, as it does a large adsorbed molecule, far too high.", "search": "Paths were searched with the potential PET-MAD (PET-MAD-S 1.6, learned from r²SCAN without spin), with D3(BJ) added. From 6 choices of reacting atoms it relaxed 230 poses with the bonds half made, tried to climb from 18 of them to saddles, and drove the bonds from 20 other starts, and found 20 paths, repeats included. The choices were of these sorts: with the ligand's C brought to a Mo atom bonded to ten Mo; with the ligand's C brought to a Mo atom bonded to ten Mo and one N. A second learned potential made 145 further searches for saddles. 6 of the lowest paths were then tried in DFT. The record gives one that runs downhill from the gas if there is one, and otherwise the lowest, preferring those without side reactions. Each saddle has a negative curvature in DFT, and was followed down on both sides. A lower path, or another reaction altogether, may exist.", "zero_point_terms": "They are harmonic, from the vibrations of 11 atoms at and around the reacting bonds, with all the others held. Each is for r²SCAN+rVV10's own states, and needn't suit a method whose value is between others.", "warnings": "The optimiser's points go through the program's interface for dynamics, which can warn of a trajectory's energy whenever the search jumps to an unrelated structure. A real change of electronic state at a given structure shows against its single point, and is then listed as a doubt."}, "known_errors": ["This sort of step hasn't been checked against measurements. Where 17 of our saddles' energies from the gas were set against experiments, mostly for small molecules on silicon and metals, r²SCAN+rVV10 was off by 0.38 eV on average (70% of their mean size), and too low in 16. On the same structures the error was 0.30 eV (55%) in rev-vdW-DF2, 0.28 eV (51%) in RPBE.", "In 97 random steps of this kind, searched with one potential, a second search with twice the tries found a path more than 0.1 eV lower, or one with no barrier, in 16, where barriers averaged 0.9 eV. Three slower ones hadn't ended, and neither search can find a mechanism that wasn't among its routes.", "On our structures, mostly of non-metals, VASP's single points repeated 133 of r²SCAN+rVV10's barriers to 0.008 eV on average (1% of their mean size), and 159 reaction energies to 0.012 eV (1%). A finer k-mesh moved such values by under 0.01 eV on average (under 1%), and by 0.17 eV at most.", "Energies are electronic ones, extrapolated to no smearing, with no zero-point, thermal or entropy terms and no spin–orbit coupling. They hold for this slab and coverage, and the slab's size wasn't varied for this case."], "reacting_bonds": {"site_and_mechanism": "with the ligand's C brought to a Mo atom bonded to ten Mo and one N", "bonds_to_break": ["N66–C65"], "pairs_that_the_search_drew_together": ["C65–Mo52"], "bonds_free_to_break_or_stay": ["N66–Mo52", "N66–Mo64"]}, "outcome": "One saddle was found on the path.", "values": [{"quantity": "barrier", "definition": "The energy of the saddle less that of the surface before the step. The path itself starts 0.38 eV above the latter, and no barrier between those two was calculated.", "eV": {"r²SCAN+rVV10": 1.35, "rev-vdW-DF2": 1.31, "RPBE": 1.4}, "agreement": "The slab's 2 methods with dispersion span 0.04 eV, or 3% of r²SCAN+rVV10's value.", "zero_point_term_to_add_eV": {"r²SCAN+rVV10": -0.11}}, {"quantity": "reverse barrier", "definition": "The energy of the saddle less that of the path's end.", "eV": {"r²SCAN+rVV10": 2.86, "rev-vdW-DF2": 2.65, "RPBE": 2.65}, "agreement": "The slab's 2 methods with dispersion span 0.21 eV, or 7% of r²SCAN+rVV10's value.", "zero_point_term_to_add_eV": {"r²SCAN+rVV10": 0.01}}, {"quantity": "reaction energy", "definition": "The energy of the path's end less that of the surface before the step. It's negative where the step releases energy. The product is the minimum in which this path ends, and may not be the lowest.", "eV": {"r²SCAN+rVV10": -1.5, "rev-vdW-DF2": -1.34, "RPBE": -1.25}, "agreement": "The slab's 2 methods with dispersion agree on the sign, and span 0.16 eV, or 11% of r²SCAN+rVV10's value. RPBE, without dispersion, has the same sign as r²SCAN+rVV10.", "zero_point_term_to_add_eV": {"r²SCAN+rVV10": -0.12}}, {"quantity": "reaction energy to the lowest product found", "definition": "The same equation's energy, to the lowest product of a separate search over sites and conformers, which a learned potential proposed and DFT relaxed. No path to that product was calculated. This case's series take this value. Its route or site, before it relaxed: with the ligand's C brought to a Mo atom bonded to ten Mo. In it C65 is bonded to H70, H68, H69, Mo63, Mo62 and Mo51; N66 is bonded to C67, Mo64, Mo49 and Mo52.", "eV": {"r²SCAN+rVV10": -1.65, "rev-vdW-DF2": -1.48, "RPBE": -1.4}, "agreement": "The slab's 2 methods with dispersion agree on the sign, and span 0.17 eV, or 10% of r²SCAN+rVV10's value. RPBE, without dispersion, has the same sign as r²SCAN+rVV10."}], "rate_constants": {"about": "log₁₀ of rates in s⁻¹ over one saddle at one site, by harmonic transition-state theory. Each takes its method's energies, and r²SCAN+rVV10's quantum vibrations of the atoms that the zero-point terms cover, with those under 50 cm⁻¹ raised to that. The spread is that of the methods with dispersion. It isn't the whole error, since tunnelling, other paths, anharmonic motion and the other atoms' entropy are left out. None is given where a barrier is too low for the theory, or from a molecule that the method binds by under 3kT. They haven't been checked against measurements, and aren't rates of growth or etching.", "tables": [{"of": "From the surface before the step over the saddle.", "rates": [{"celsius": 100, "log10_per_second": {"r²SCAN+rVV10": -4.0, "rev-vdW-DF2": -3.5, "RPBE": -4.6}, "spread_in_decades": 0.5}, {"celsius": 200, "log10_per_second": {"r²SCAN+rVV10": -0.4, "rev-vdW-DF2": 0.1, "RPBE": -0.8}, "spread_in_decades": 0.5}, {"celsius": 300, "log10_per_second": {"r²SCAN+rVV10": 2.0, "rev-vdW-DF2": 2.4, "RPBE": 1.7}, "spread_in_decades": 0.4}, {"celsius": 400, "log10_per_second": {"r²SCAN+rVV10": 3.7, "rev-vdW-DF2": 4.0, "RPBE": 3.4}, "spread_in_decades": 0.3}]}, {"of": "Backwards from the path's end over the saddle.", "rates": [{"celsius": 100, "log10_per_second": {"r²SCAN+rVV10": -25.7, "rev-vdW-DF2": -22.9, "RPBE": -22.9}, "spread_in_decades": 2.8}, {"celsius": 200, "log10_per_second": {"r²SCAN+rVV10": -17.5, "rev-vdW-DF2": -15.3, "RPBE": -15.3}, "spread_in_decades": 2.2}, {"celsius": 300, "log10_per_second": {"r²SCAN+rVV10": -12.1, "rev-vdW-DF2": -10.3, "RPBE": -10.3}, "spread_in_decades": 1.8}, {"celsius": 400, "log10_per_second": {"r²SCAN+rVV10": -8.3, "rev-vdW-DF2": -6.8, "RPBE": -6.8}, "spread_in_decades": 1.5}]}]}, "states": {"about": "All of these are r²SCAN+rVV10's, unless a key names another method. An atom's number is its place in the cell, and a bonded neighbour is any atom within about 1.3 times the sum of the covalent radii, which at a saddle can be a mere contact. Energies count from the surface before the step, with any arriving gas far away. An imaginary wavenumber is from DFT's curvature along a direction that the optimiser's model gave, so its size is a lower limit. A d band's centre is taken from 10 eV below the Fermi level to 5 eV above. The dipole is the whole cell's, and is positive where its positive end is on top.", "in_order": [{"state": "the surface before the step", "is": "a minimum", "energy_eV": 0.0, "lengths_Å": {"N66–C65": 1.47, "C65–Mo52": 3.17, "N66–Mo52": 2.2, "N66–Mo64": 2.2}, "bonded_neighbours_Å": {"Mo52": "N66 2.20, 10 Mo at 2.69 to 3.19", "Mo64": "N66 2.20, 10 Mo at 2.69 to 3.19", "C65": "H70 1.10, H69 1.10, H68 1.10, N66 1.47", "N66": "C65 1.47, C67 1.47, Mo64 2.20, Mo52 2.20"}, "bader_charges_e": {"Mo52": 0.26, "Mo64": 0.26, "C65": 0.35, "N66": -1.18}, "work_function_eV": 4.11, "d_band_centres_from_the_fermi_level_eV": {"Mo52": -0.33, "Mo64": -0.33}, "dipole_e_Å": 0.45}, {"state": "the path's start", "is": "a minimum", "energy_eV": 0.38, "lengths_Å": {"N66–C65": 1.48, "C65–Mo52": 2.86, "N66–Mo52": 2.9, "N66–Mo64": 2.24}, "other_bonds_since_the_reactants": "Mo49–N66, Mo52–H68 and Mo61–H72 formed"}, {"state": "the saddle", "is": "a saddle", "energy_eV": 1.35, "lengths_Å": {"N66–C65": 1.96, "C65–Mo52": 2.34, "N66–Mo52": 2.31, "N66–Mo64": 2.15}, "imaginary_wavenumber_per_cm": 625, "bonded_neighbours_Å": {"Mo52": "H68 2.10, N66 2.31, C65 2.34, 10 Mo at 2.71 to 3.17", "Mo64": "N66 2.15, 10 Mo at 2.68 to 3.15", "C65": "H69 1.08, H70 1.08, H68 1.13, Mo52 2.34", "N66": "C67 1.48, Mo49 2.15, Mo64 2.15, Mo52 2.31"}, "bader_charges_e": {"Mo52": 0.29, "Mo64": 0.23, "C65": -0.12, "N66": -1.14}, "work_function_eV": 4.03, "dipole_e_Å": 0.51, "other_bonds_since_the_reactants": "Mo49–N66 and Mo52–H68 formed"}, {"state": "the path's end", "is": "a minimum", "energy_eV": -1.5, "lengths_Å": {"N66–C65": 3.31, "C65–Mo52": 2.31, "N66–Mo52": 2.12, "N66–Mo64": 2.08}, "bonded_neighbours_Å": {"Mo52": "N66 2.12, C65 2.31, 10 Mo at 2.67 to 3.15", "Mo64": "N66 2.08, 10 Mo at 2.69 to 3.15", "C65": "H69 1.09, H68 1.13, H70 1.13, Mo52 2.31, Mo51 2.43, Mo56 2.43", "N66": "C67 1.46, Mo64 2.08, Mo49 2.08, Mo52 2.12"}, "bader_charges_e": {"Mo52": 0.55, "Mo64": 0.27, "C65": -0.54, "N66": -1.32}, "work_function_eV": 4.17, "dipole_e_Å": 0.42, "other_bonds_since_the_reactants": "Mo49–N66, Mo51–C65, Mo51–H70, Mo56–C65 and Mo56–H68 formed"}]}, "structures": {"about": "Positions in Å of the reacting groups and the atoms that hold them, with the vacuum along +z. The slab is periodic in its plane, so two bonded atoms may be printed a cell apart. The minima and saddles are r²SCAN+rVV10's.", "the path's start": "Mo49 3.61 5.10 12.68; Mo51 5.45 -0.02 12.58; Mo52 4.64 2.50 12.59; Mo56 7.28 2.57 12.58; Mo64 1.84 2.60 12.68; C65 3.68 3.18 15.21; N66 2.72 3.85 14.31; C67 1.77 4.53 15.21; H68 4.49 2.61 14.70; H69 4.20 3.91 15.84; H70 3.16 2.44 15.84", "the saddle": "Mo49 3.63 5.14 12.63; Mo51 5.44 -0.02 12.56; Mo52 4.57 2.55 12.71; Mo56 7.28 2.58 12.56; Mo64 1.81 2.57 12.63; C65 4.40 2.67 15.04; N66 3.02 3.64 14.04; C67 2.36 4.11 15.27; H68 5.26 2.07 14.64; H69 4.80 3.51 15.60; H70 3.74 2.01 15.60", "the path's end": "Mo49 3.63 5.13 12.65; Mo51 5.45 0.04 12.63; Mo52 4.56 2.55 12.68; Mo56 7.23 2.55 12.63; Mo64 1.82 2.56 12.65; C65 5.82 1.66 14.40; N66 3.15 3.55 13.91; C67 3.02 3.64 15.37; H68 6.86 2.01 14.69; H69 5.18 2.12 15.16; H70 5.84 0.57 14.69"}, "run_times": ["search for the lowest product with the learned potential PET-MAD and D3(BJ), 2 runs (73 to 74 atoms): 170 to 368 s each on 16 vCPUs (AMD EPYC).", "first guesses at the step's saddles with the learned potential PET-MAD and D3(BJ), 2 runs (73 to 74 atoms): 130 to 139 s each on 16 vCPUs (AMD EPYC).", "relaxations with a learned potential, and not DFT, 2 runs (73 atoms): 20 to 22 s each on one shared H100.", "checks of the proposed structures with the learned potential PET-MAD and D3(BJ), 3 runs (73 to 74 atoms): 17 to 82 s each on 8 vCPUs (AMD EPYC, Intel Xeon).", "r²SCAN+rVV10 relaxation in our DFT code, with the learned potential PET-MAD choosing the steps, 8 runs (64 to 73 atoms): 86 to 521 s each on 16 vCPUs (AMD EPYC, AMD EPYC 9755, Intel Xeon).", "r²SCAN+rVV10 single point in our DFT code, with a search for lower electronic states, 11 runs (64 to 73 atoms): 457 to 1,429 s each on 16 vCPUs (AMD EPYC, AMD EPYC 9755, Intel Xeon).", "r²SCAN+rVV10 relaxation of a molecule in our DFT code, with the learned potential PET-MAD choosing the steps (10 atoms): 24 s on 8 vCPUs (AMD EPYC).", "r²SCAN+rVV10 single point of a molecule in our DFT code, with a search for lower electronic states (10 atoms): 20 s on 8 vCPUs (AMD EPYC).", "search for the step's paths with the learned potential PET-MAD and D3(BJ) (73 atoms): 1,195 s on 16 vCPUs (AMD EPYC).", "searches for saddles and their ends with a learned potential, and not DFT, 3 runs (73 atoms): 13 to 101 s each on one shared H100.", "turning groups about their bonds, with no energies: 2 s on 4 vCPUs (AMD EPYC).", "r²SCAN+rVV10 search for saddles and their ends in our DFT code, with the learned potential PET-MAD choosing the steps (73 atoms): 3,523 s on 16 vCPUs (AMD EPYC).", "rev-vdW-DF2 single point in our DFT code, with a search for lower electronic states, 2 runs (73 atoms): 295 to 781 s each on 16 vCPUs (AMD EPYC, Intel Xeon).", "RPBE single point in our DFT code, with a search for lower electronic states, 2 runs (73 atoms): 384 to 998 s each on 16 vCPUs (AMD EPYC, Intel Xeon).", "rev-vdW-DF2 single points on 2 structures in our DFT code, with a search for lower electronic states (73 atoms): 1,305 s on 16 vCPUs (AMD EPYC 9755).", "RPBE single points on 2 structures in our DFT code, with a search for lower electronic states (73 atoms): 1,366 s on 16 vCPUs (Intel Xeon).", "r²SCAN+rVV10 force constants by finite differences in our DFT code, 3 runs (73 atoms): 2,152 to 2,966 s each on 16 vCPUs (AMD EPYC, Intel Xeon, Intel Xeon 6975P-C)."]}